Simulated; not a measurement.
{"formula": "CuMgIn4S8", "space_group": "R3m", "property": "magnetic moments under pressure", "method": {"name": "r²SCAN, from cells of slightly less and more volume with the shape and atoms relaxed, at 0 K", "program": "dft", "known_error": "In our tests of r²SCAN on three strongly magnetic metals, the net moment's fall with pressure was within 12% of the measured one in two of them, but three times too small in YFe₂, and in 29 crystals whose d ln m/d ln V was 1 or more, another meta-GGA found no magnetic order in half, and typically differed by a factor of two in the rest."}, "notes": ["The remaining notes are on the crystal's structure and ground state.", "r²SCAN can give a metal moments that are too large, or that the real one lacks, and can choose the wrong order."], "values": {"log_moment_slope_with_log_volume": 0.05, "hydrostatic_bulk_modulus_GPa": 75.0}, "structure": {"cell": {"a": 7.565, "c": 18.306}, "sites": [["Cu", "3a", 0, 0, 0], ["Mg", "3a", 0, 0, 0.3751], ["In", "3a", 0, 0, 0.7606], ["In", "9b", 0.1616, 0.8384, 0.2148], ["S", "3a", 0, 0, 0.1294], ["S", "3a", 0, 0, 0.6238], ["S", "9b", 0.1526, 0.8474, 0.4644], ["S", "9b", 0.1702, 0.8298, 0.9628]], "relaxed_in": "r²SCAN", "starting_structure": "a calculated one from the Alexandria database"}, "ground_state": {"method": "r²SCAN", "program": "dft", "energy_above_hull_meV_per_atom": 48, "magnetic_order": "ferromagnetic"}, "notes_on_the_results": {"notes": ["With 2% less and more volume (steps of 0.02 in ln V), and the shape and atoms relaxed, in the same magnetic order, the pressure changes by +1.57 and −1.43 GPa, which is a bulk modulus of 75.0 GPa. Each 1% of volume changes a by 0.30% and c by 0.40%.", "The integral of the spin density's size, which is 0.08 μB per atom, changes by −0.09% when squeezed and by +0.09% when stretched, so d ln m/d ln V is 0.05. The net moment doesn't change.", "The remaining notes are on the crystal's structure and ground state.", "The ground state's Fermi level lies about 0.2 eV below a gap of about 1.0 eV, with 1 hole between them for every 14 atoms."]}, "run_times": {"this_property": ["r²SCAN relaxation in a fixed cell, 5 runs (14 atoms, 7×7×7 k-mesh, spin-polarised): from 31 s to 68 s (both of those: 4 steps) on 16 vCPUs, summing to 4.5 min."]}}